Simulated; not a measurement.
{"formula": "Ag2CdSiTe2Se2", "space_group": "C2", "property": "surface energy and band edges", "of": {"face": "(0 0 1)", "terminations": ["half a plane of Cd, with Te at 0.88 Å beneath it as cut", "half a plane of Cd, with Te at 0.88 Å beneath it as cut"]}, "method": {"name": "r²SCAN+rVV10 on a slab, with HSE06 for the band edges that are marked so", "program": "dft", "known_error": "In our tests on ten faces, ionisation energies were on average 0.4 eV off in HSE06 and 0.8 in r²SCAN, and up to 1.1 and 1.7 too low (MgO), and seven faces' affinities 0.3 and 0.4 eV off on average, and up to 0.9 and 1.2; the surface energy is untested."}, "notes": ["The cut leaves half of one plane on each side, and a face that ends in a whole plane can have very different values.", "The cut breaks 4.9 Ag–Te (2.75 Å), 2.4 Cd–Se (2.71 Å) and 2.4 Cd–Te (2.83 Å) bonds per nm², for the two new faces together.", "The slab's two sides end in the same planes, but their atoms may lie differently, so its energy and stress are their means, and any pair of numbers has one for each.", "The slab is bare and stoichiometric. A learned potential (PET-OMat) chose its cut and starting positions, from which r²SCAN+rVV10 relaxed it, with its middle held. A reconstruction may have been missed.", "The remaining notes are on the crystal's structure and ground state.", "r²SCAN+rVV10 puts Cu's and Ag's filled d levels too high, so such a compound's gap is typically 0.6 to 1.1 eV too narrow, and can close.", "With spin–orbit coupling a gap in r²SCAN+rVV10 is usually too narrow, so it needn't be nearer the real one than the gap without."], "caution": "Some of these results are doubtful; see the notes after them.", "structure": {"cell": {"a": 13.541, "b": 6.044, "c": 6.004, "beta": 114.75}, "sites": [["Ag", "4c", 0.2487, 0, 0.2842], ["Cd", "2a", 0, 0.533, 0], ["Si", "2b", 0, 0.051, 0.5], ["Te", "4c", 0.1277, 0.8039, 0.8387], ["Se", "4c", 0.1102, 0.253, 0.3738]], "relaxed_in": "r²SCAN+rVV10", "starting_structure": "a calculated one from the Open Quantum Materials Database", "slab": {"atoms": 64, "thickness_A": 21.8, "surface_cell": {"a": 7.41, "b": 11.32, "gamma": 102.7}}}, "values": {"mean_surface_energy_J_per_m2": 0.43, "ionisation_energy_eV": [5.36, 5.41], "electron_affinity_eV": [4.55, 4.6], "ionisation_energy_hse06_eV": [5.69, 5.76], "electron_affinity_hse06_eV": [4.36, 4.43], "mean_tensile_surface_stress_averaged_over_directions_N_per_m": 0.2, "outer_atoms_move_out_from_slab_middle_A": [{"Cd": -1.72}, {"Cd": -1.84}]}, "ground_state": {"method": "r²SCAN+rVV10", "program": "dft", "energy_above_hull_meV_per_atom": 60, "magnetic_order": "none"}, "notes_on_the_results": {"notes": ["Relaxing moves Cd atoms by up to 2.0 Å, so the values are of a face that has rearranged, and may no longer end as it was cut.", "The values leave out spin–orbit coupling, which takes the crystal's gap from 0.81 to 0.70 eV, and can move both band edges.", "Another cut of this face gives 0.47 J/m²."]}, "run_times": {"this_property": ["The learned potential PET-OMat, first guess at the structure, which DFT may not use (8 atoms): 12 s on 4 vCPUs (AMD EPYC).", "The learned potential PET-OMat, screening and relaxations of candidate slabs, 3 runs (at most 128 atoms): from 58 s (1 face) to 6.3 min (15 faces) on 16 vCPUs (AMD EPYC), summing to 8.8 min.", "r²SCAN+rVV10 relaxation in a fixed cell, 10 runs (cell with vacuum): from 50 s (24 atoms, 16 k-points, 6 steps) to 4.9 min (48 atoms, 8 k-points, 17 steps) on 16 vCPUs (AMD EPYC), summing to 23 min.", "r²SCAN+rVV10 single point, 26 runs: from 20 s (16 atoms, 105 k-points) to 5.0 min (64 atoms, 40 k-points, cell with vacuum) on 16 vCPUs (AMD EPYC), summing to 41 min.", "r²SCAN+rVV10 single point, 2 runs: 31 s (24 atoms, 9 k-points, cell with vacuum) and 39 s (8 atoms, 150 k-points) on 4 vCPUs (AMD EPYC).", "r²SCAN+rVV10 single point with band energies, 5 runs (cell with vacuum): from 62 s (32 atoms, 25 k-points, bands at 16 k-points) to 4.1 min (64 atoms, 12 k-points, bands at 17 k-points) on 16 vCPUs (AMD EPYC), summing to 15 min.", "r²SCAN+rVV10 single point with band energies, 2 runs (8 atoms, bands at 1 k-point): 17 s (75 k-points) and 20 s (100 k-points) on 4 vCPUs (AMD EPYC).", "HSE06 single point with band energies (8 atoms, 75 k-points, bands at 2 k-points): 38 s on 16 vCPUs (AMD EPYC).", "HSE06 single point, 4 runs (cell with vacuum): from 69 s (24 atoms, 9 k-points) to 8.3 min (48 atoms, 6 k-points) on 16 vCPUs (AMD EPYC), summing to 24 min.", "Together these used 30 vCPU-hours.", "These runs were for 5 cuts of its faces together."]}}